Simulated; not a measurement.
{"formula": "Mn4Al13Si4", "space_group": "F-43m", "property": "shifts of the vibrations at Γ with pressure", "method": {"name": "harmonic modes at Γ, from force constants by displacements in r²SCAN, in cells with 2% less and more volume, with the shape and atoms relaxed, in the same magnetic order", "program": "The DFT code, with our own scripts for the modes and their slopes", "known_error": "In our only test on a metal, Sb, the slope was nearly twice the measured one, while in 14 insulators without moments, half of 62 measured slopes, all under 10 cm⁻¹ per GPa, were met within 0.4."}, "notes": ["A Grüneisen parameter is −d ln ν/d ln V, and a slope is that times the frequency over the bulk modulus, both at zero pressure and 0 K.", "In our tests, two codes' Grüneisen parameters differed by up to 0.15 for lines above 170 cm⁻¹, and mostly by up to 0.4 for those from 90 to 150, and none under 90 was compared. For a line near 90 cm⁻¹ that pressure softens fast, they were −5.9 and −4.4.", "In our tests on 20 non-magnetic metals in r²SCAN, 1.5 times the k-points along each axis changed the highest line's Grüneisen parameter by 3% or less in 18, and by 10 and 14% in the other two.", "The magnetic order lowers the symmetry, and so splits some lines. Their means are given.", "The k-points can move a metal's low modes far: in our tests a denser mesh raised one by half in one metal, and made a large imaginary one real in another.", "The remaining notes are on the crystal's structure and ground state.", "r²SCAN can give a metal moments that are too large, or that the real one lacks, and can choose the wrong order."], "caution": "Some of these results are doubtful; see the notes after them.", "values": {"highest_mode_slope_cm-1_per_GPa": 6.8, "highest_mode_gruneisen_parameter": 1.47, "least_gruneisen_parameter_of_modes_from_50_cm-1": 1.1, "modes": [{"frequency_cm-1": 136, "symmetry": "E", "allowed_in": "Raman", "gruneisen_parameter": 1.2, "slope_cm-1_per_GPa": 1.6, "kinetic_energy_and_motion": "Al 85%"}, {"frequency_cm-1": 144, "symmetry": "T1", "allowed_in": "neither Raman nor infrared", "gruneisen_parameter": 1.6, "slope_cm-1_per_GPa": 2.2, "kinetic_energy_and_motion": "Al 59%, Mn 24%, Si 18%"}, {"frequency_cm-1": 159, "symmetry": "T2", "allowed_in": "Raman and infrared", "gruneisen_parameter": 1.1, "slope_cm-1_per_GPa": 1.6, "kinetic_energy_and_motion": "Al 63%, Mn 21%, Si 16%"}, {"frequency_cm-1": 171, "symmetry": "T1", "allowed_in": "neither Raman nor infrared", "gruneisen_parameter": 1.64, "slope_cm-1_per_GPa": 2.7, "kinetic_energy_and_motion": "Al 68%, Mn 23%"}, {"frequency_cm-1": 181, "symmetry": "T2", "allowed_in": "Raman and infrared", "gruneisen_parameter": 1.92, "slope_cm-1_per_GPa": 3.3, "kinetic_energy_and_motion": "Al 97%"}, {"frequency_cm-1": 198, "symmetry": "E", "allowed_in": "Raman", "gruneisen_parameter": 1.89, "slope_cm-1_per_GPa": 3.6, "kinetic_energy_and_motion": "Al 91%"}, {"frequency_cm-1": 210, "symmetry": "T1", "allowed_in": "neither Raman nor infrared", "gruneisen_parameter": 1.55, "slope_cm-1_per_GPa": 3.1, "kinetic_energy_and_motion": "Al 78%, Mn 22%"}, {"frequency_cm-1": 213, "symmetry": "T2", "allowed_in": "Raman and infrared", "gruneisen_parameter": 1.51, "slope_cm-1_per_GPa": 3.1, "kinetic_energy_and_motion": "Al 62%, Mn 21%, Si 17%"}, {"frequency_cm-1": 230, "symmetry": "T2", "allowed_in": "Raman and infrared", "gruneisen_parameter": 2.05, "slope_cm-1_per_GPa": 4.5, "kinetic_energy_and_motion": "Al 74%, Mn 24%"}, {"frequency_cm-1": 245, "symmetry": "T2", "allowed_in": "Raman and infrared", "gruneisen_parameter": 2.08, "slope_cm-1_per_GPa": 4.9, "kinetic_energy_and_motion": "Al 97%"}, {"frequency_cm-1": 246, "symmetry": "E", "allowed_in": "Raman", "gruneisen_parameter": 1.71, "slope_cm-1_per_GPa": 4.0, "kinetic_energy_and_motion": "Mn 72%, Al 16%"}, {"frequency_cm-1": 262, "symmetry": "A1", "allowed_in": "Raman", "gruneisen_parameter": 2.26, "slope_cm-1_per_GPa": 5.7, "kinetic_energy_and_motion": "Al 95%"}, {"frequency_cm-1": 264, "symmetry": "T1", "allowed_in": "neither Raman nor infrared", "gruneisen_parameter": 1.81, "slope_cm-1_per_GPa": 4.6, "kinetic_energy_and_motion": "Al 89%"}, {"frequency_cm-1": 282, "symmetry": "A1", "allowed_in": "Raman", "gruneisen_parameter": 1.79, "slope_cm-1_per_GPa": 4.8, "kinetic_energy_and_motion": "Mn 50%, Al 42%"}, {"frequency_cm-1": 292, "symmetry": "T2", "allowed_in": "Raman and infrared", "gruneisen_parameter": 1.88, "slope_cm-1_per_GPa": 5.3, "kinetic_energy_and_motion": "Al 89%"}, {"frequency_cm-1": 295, "symmetry": "A1", "allowed_in": "Raman", "gruneisen_parameter": 2.03, "slope_cm-1_per_GPa": 5.8, "kinetic_energy_and_motion": "Al 62%, Mn 34%"}, {"frequency_cm-1": 302, "symmetry": "T1", "allowed_in": "neither Raman nor infrared", "gruneisen_parameter": 1.54, "slope_cm-1_per_GPa": 4.5, "kinetic_energy_and_motion": "Si 54%, Al 33%; stretches Al–Si and Mn–Si"}, {"frequency_cm-1": 303, "symmetry": "T2", "allowed_in": "Raman and infrared", "gruneisen_parameter": 1.61, "slope_cm-1_per_GPa": 4.7, "kinetic_energy_and_motion": "Mn 51%, Al 40%"}, {"frequency_cm-1": 327, "symmetry": "T2", "allowed_in": "Raman and infrared", "gruneisen_parameter": 1.61, "slope_cm-1_per_GPa": 5.0, "kinetic_energy_and_motion": "Si 64%, Al 18%, Mn 17%; stretches Al–Si"}, {"frequency_cm-1": 343, "symmetry": "E", "allowed_in": "Raman", "gruneisen_parameter": 1.7, "slope_cm-1_per_GPa": 5.6, "kinetic_energy_and_motion": "Si 68%, Mn 23%; stretches Al–Si"}, {"frequency_cm-1": 405, "symmetry": "T1", "allowed_in": "neither Raman nor infrared", "gruneisen_parameter": 1.56, "slope_cm-1_per_GPa": 6.1, "kinetic_energy_and_motion": "Al 72%, Mn 16%; stretches Al–Si"}, {"frequency_cm-1": 410, "symmetry": "T2", "allowed_in": "Raman and infrared", "gruneisen_parameter": 1.57, "slope_cm-1_per_GPa": 6.2, "kinetic_energy_and_motion": "Al 82%, Mn 18%"}, {"frequency_cm-1": 438, "symmetry": "A1", "allowed_in": "Raman", "gruneisen_parameter": 1.49, "slope_cm-1_per_GPa": 6.3, "kinetic_energy_and_motion": "Si 88%; stretches Mn–Si"}, {"frequency_cm-1": 484, "symmetry": "T2", "allowed_in": "Raman and infrared", "gruneisen_parameter": 1.47, "slope_cm-1_per_GPa": 6.8, "kinetic_energy_and_motion": "Si 67%, Al 28%; stretches Al–Si and Mn–Si"}], "bulk_modulus_GPa": 104}, "structure": {"cell": {"a": 10.761}, "sites": [["Mn", "16e", 0.343, 0.343, 0.343], ["Al", "4a", 0, 0, 0], ["Al", "24f", 0.3058, 0, 0], ["Al", "24g", 0.5605, 0.25, 0.25], ["Si", "16e", 0.1289, 0.1289, 0.1289]], "relaxed_in": "r²SCAN", "starting_structure": "a guess, made by putting other elements into another crystal's structure, and relaxing or resizing it with learned potentials"}, "ground_state": {"method": "r²SCAN", "program": "dft", "energy_above_hull_meV_per_atom": 48, "magnetic_order": "ferrimagnetic", "kind_of_order_is_decided_in_this_method": false}, "notes_on_the_results": {"notes": ["If it's really a metal, free electrons largely hide the infrared lines.", "A separate calculation of its harmonic spectrum, by frozen waves, found no imaginary mode at its own wavevectors.", "The remaining notes are on the crystal's structure and ground state.", "The magnetic order is undecided, since the lowest states are too close to rank with confidence.", "In its magnetic order, a distortion strains the crystal by up to 0.3% and shifts atoms by up to 0.03 Å, which is averaged out in the structure that is given."]}, "run_times": {"this_property": ["r²SCAN relaxation in a fixed cell, 5 runs (21 atoms, 7×7×7 k-mesh, spin-polarised): from 51 s (2 steps) to 2.0 min (5 steps) on 16 vCPUs (AMD EPYC), summing to 6.0 min.", "r²SCAN finite-difference Γ-point phonons with their ground state, 3 runs (21 atoms, 7×7×7 k-mesh, spin-polarised): 37 min to 1.7 h each on 16 vCPUs, summing to 3.3 h.", "Together these used 54 vCPU-hours."]}}